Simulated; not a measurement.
{"formula": "Hf4NbIr3", "space_group": "I4/mmm", "property": "Mössbauer parameters", "of": {"nucleus": "193Ir"}, "method": {"name": "r²SCAN", "program": "dft", "known_error": "These runs use's own PAW data, which differ from the ground state's."}, "notes": ["Spin–orbit coupling is left out, which can move the gradients at and beside Hf and Ir. In our tests it moved some heavy elements' by next to nothing, and Bi's in Bi₂Se₃ by over half."], "values": {"sites": {"Ir1": {"isomer_shift_mm_per_s": 1.21, "quadrupole_splitting_mm_per_s": 3.49, "Vzz_1e21_V_per_m2": 22.6, "asymmetry": 0, "Vzz_axis": "along c"}, "Ir2": {"isomer_shift_mm_per_s": 1.31, "quadrupole_splitting_mm_per_s": -2.75, "Vzz_1e21_V_per_m2": -17.8, "asymmetry": 0, "Vzz_axis": "along c"}}, "mean_isomer_shift_mm_per_s": 1.28}, "structure": {"cell": {"a": 4.668, "c": 12.96}, "sites": [["Hf", "8g", 0, 0.5, 0.1253], ["Nb", "2a", 0, 0, 0], ["Ir", "2b", 0, 0, 0.5], ["Ir", "4e", 0, 0, 0.2522]], "relaxed_in": "r²SCAN", "starting_structure": "a calculated one from the Alexandria database"}, "ground_state": {"method": "r²SCAN", "program": "dft", "energy_above_hull_meV_per_atom": 40, "magnetic_order": "none"}, "notes_on_the_results": {"notes": ["The parameters are for atoms at rest. Velocities are for the γ ray of 73 keV. The splitting has the sign of eQVzz, for the ground level's tabulated quadrupole moment Q of +751 mb (Stone, IAEA, INDC(NDS)-0833, 2021). A site's number counts its element's sites in the structure's order.", "By Löwdin's projections in the DFT code, Ir1's d orbitals hold 7.86 electrons, and dxy + dx²−y² − (dxz + dyz)/2 − dz² is +0.03, with z along the axis of Vzz; Ir2's d orbitals hold 8.02 electrons, and dxy + dx²−y² − (dxz + dyz)/2 − dz² is +0.04, with z along the axis of Vzz. These counts move charge from anions to cations, so they compare only between sites with like neighbours, and to about 0.03 electron. A positive imbalance makes Vzz more positive, but uneven p orbitals, which aren't counted, often outweigh it.", "The isomer shift is against Ir metal, from the density at the nucleus by a straight line that is fitted to the measured shifts of 7 sites. So few sites make the known error itself unsure, and five of them are complex ions, which we calculated in salts of our own choice."]}, "run_times": {"this_property": ["r²SCAN single point with electric field gradients (8 atoms, 3,087 k-points): 97 s on 4 vCPUs (Intel Xeon).", "r²SCAN single point with electric field gradients on a coarser k-mesh as a check (8 atoms, 1,600 k-points): 85 s on 4 vCPUs (Intel Xeon).", "r²SCAN single point (8 atoms, 800 k-points): 29 s on 4 vCPUs (AMD EPYC).", "Together these used 14 vCPU-minutes."]}}